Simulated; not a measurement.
{"what": "Modifying a surface, as before an etch: added H, on Si(111), with one H on each top Si atom", "coverage": "6 H atoms in the cell, which is 5.2 per nm², or 2/3 for each (1×1) cell of the unreconstructed face", "series": "The coverage changes, through 2, 4, 6, 8 and 12 in the cell.", "method": "Plane-wave PAW DFT in our DFT code, with a smooth cutoff centred on 570 eV, a Γ-centred 3×3 mesh, a dipole correction, and Gaussian smearing of 0.02 eV, extrapolated to zero. Slabs and gases were relaxed in r²SCAN+rVV10. RPBE, rev-vdW-DF2 and HSE06 are single points on the r²SCAN+rVV10 structures and lattice, and of those only rev-vdW-DF2 has dispersion. The cell keeps the untreated lattice, so a modified layer can be strained. Energies have no zero-point, thermal or spin–orbit terms, and none is a barrier. Each slab's energy had a search for lower electronic states, spin-polarised ones included (a lighter one in HSE06). Each gas is the lowest of a few shapes, in each functional's own lowest spin, which needn't be the measured ground state.", "starting_surface": "H₁₈Si₅₄, over 115.2 Å². The slab was cut from the bulk crystal, with 3 bilayers and an H-capped back. The lowest bilayer and its H are held.", "search": "Basin hopping with short anneals, on the learned potentials PET-MAD-XS and PET-MAD-S (1.6), which have no spin, tried 6,992 structures, with the added atoms on the surface, in its bonds and beneath it. From the lowest, 200 more were tried on another learned potential. The lowest structures on like materials and at a neighbouring coverage (after a further search) were also tried here, first on a learned potential. The surface's own atoms could move, but none was added or lost. A structure didn't count if a molecule had come off (but for a hydride that hydrogen bonds hold), if two like added atoms had bonded, if one lay among the held atoms, or if it stood over 6 Å above the starting top. DFT calculated 20 of them and relaxed 9, with PET-MAD-S choosing the optimiser's steps. The lowest in this cell needn't be the real surface's form, nor one that it can reach.", "known_errors": "This kind's check against measurements passed for structures, and missed for energies and levels. In r²SCAN+rVV10, 25 bond lengths of adatoms on metals, Si and Ge were off by a mean 1.3% (0.03 Å), and the commonest site was right in all 30 layers, though for I on Ni(100) the lowest structure was a rebuilt one, and not the measured overlayer. It overbound H, O, Cl and I on metals by a mean 12% of the bond to the free atom (0.41 eV in 14 cases, against a mark of 8%), and by 28% in the four with a halogen. On those 14, rev-vdW-DF2 erred by 12% and RPBE by 5%. They take the lowest calculated coverage, which can be below the measured one. In r²SCAN+rVV10, eight changes of a work function, ionisation energy or electron affinity were off by a mean 38% (0.51 eV, against a mark of 25%), and 11 of 12 measured signs were right. The largest error was 87% (2.6 eV), for O on diamond, where the search found a rebuilt layer that the real surface needn't have. No binding energy was checked on a semiconductor. Against nine measured enthalpies of reactions among main-group gases, the bare electronic energies were off by a mean 2% (0.16 eV) in r²SCAN+rVV10, 8% in RPBE, 5% in rev-vdW-DF2 and 2% in HSE06. Against four of tungsten's fluorides, which also lack spin–orbit coupling, r²SCAN+rVV10 overbound by a mean 7% (0.9 eV). Removal energies haven't been checked against measurements, and aren't etch rates. They can jump by several eV between coverages, with how well the hole heals. Of about 1,600 whose remaining atoms another calculation also reached, a fifth were over 10% lower with the rest in its lowest known form. RPBE's removal energies can be far below the others'. In one test each on Si, TiN and HfO₂, relaxing the slabs in RPBE at its own volume raised them by 1, 5 and 19% (up to 0.65 eV), which closed under a fifth of that difference. A second search, twice as hard and from another seed, ended over 0.05 eV a cell above or below the first in 3 of 78 plain overlayers, and in 33 of 76 rebuilt layers. Those 33 differed by a median 3% of the mean reaction energy (0.04 eV), and four by over 10%. On the same structures and one k-point, VASP differed from our DFT code by a mean 0.7% in both 173 reaction energies (0.01 eV) and 100 removal energies (0.03 eV). Lower structures can still have been missed. A rebuilt layer's shift of levels depends on the structure that its search ended in, which all the methods share. In 76 such layers a second search moved it by a mean 22% (0.24 eV) in r²SCAN+rVV10, and by up to 2 eV, with a change of sign. It moved 78 plain overlayers' shifts by a mean 4%, and seven of those by 0.05 to 0.5 eV.", "lowest_structure_in_r²SCAN+rVV10": "Back bonds broken in the cell: 4. Added atoms that lie beneath a neighbour: 0. Atoms other than H, N, O, S and halogens that lie over 1.2 Å from the starting places that they best match: 1 Si (up to 5.4 Å; 1 lifted by over 1.5 Å, and at most 3.1). New bonds among the surface's own atoms: 1 Si–Si.", "reaction_energies_eV (negative is downhill)": [{"reaction": "1/2 H₂(g) → H(surface)", "mean_from_the_starting_surface": {"r²SCAN+rVV10": 0.09, "RPBE": 0.17, "rev-vdW-DF2": 0.11, "HSE06": 0.1}, "methods_on_its_sign": "they agree", "mean_from_4_to_6_in_the_cell": {"r²SCAN+rVV10": -0.08, "RPBE": 0.01, "rev-vdW-DF2": -0.06, "HSE06": -0.04}}, {"reaction": "H(g) → H(surface)", "mean_from_the_starting_surface": {"r²SCAN+rVV10": -2.24, "RPBE": -2.12, "rev-vdW-DF2": -2.32, "HSE06": -2.16}, "methods_on_its_sign": "they agree"}], "taking_off_an_atom": {"about": "The energy to take one atom of the surface into the gas, alone or with ligands from within 5 Å. PET-MAD-S ranked up to 12 unlike atoms that have enough within that reach, mostly with only their own and the nearest others, and DFT relaxed what the easiest of those left behind. That had no further search, so each value is an upper bound on its reaction's energy in this cell. A lone atom was taken from a modified site. Bonds and moves are net changes, since a like atom can drop into the hole. Only these products were tried.", "from_this_surface": [{"leaves_as": "SiH₃(g)", "its_unpaired_electrons_in_r²SCAN+rVV10": 1, "energy_eV": {"r²SCAN+rVV10": 3.03, "RPBE": 2.63, "rev-vdW-DF2": 3.08, "HSE06": 2.93}, "methods_on_the_sign": "they agree", "bonds_cut": {"Si–Si": 1}, "its_ligands": "It had 3 of its 3 ligands already.", "atoms_tried": 12, "largest_move_of_the_rest_Å": 0.09}, {"leaves_as": "SiH₂(g)", "its_unpaired_electrons_in_r²SCAN+rVV10": 0, "energy_eV": {"r²SCAN+rVV10": 3.03, "RPBE": 2.45, "rev-vdW-DF2": 2.78, "HSE06": 2.74}, "methods_on_the_sign": "they agree", "bonds_cut": {"Si–Si": 1, "Si–H": 1}, "net_bonds_gained_by_the_rest": {"Si–H": 1}, "its_ligands": "It had 2 of its 2 ligands already.", "atoms_tried": 12, "largest_move_of_the_rest_Å": 1.95}, {"leaves_as": "SiH₄(g)", "its_unpaired_electrons_in_r²SCAN+rVV10": 0, "energy_eV": {"r²SCAN+rVV10": 2.44, "RPBE": 1.98, "rev-vdW-DF2": 2.45, "HSE06": 2.35}, "methods_on_the_sign": "they agree", "bonds_cut": {"Si–Si": 1, "Si–H": 1}, "its_ligands": "It had 3 of its 4 ligands, and took 1 from other atoms.", "atoms_tried": 12, "largest_move_of_the_rest_Å": 1.02, "with_the_rest_in_its_lowest_known_form": {"about": "Another calculation reached a lower structure of the remaining atoms, by taking SiH₂ off the surface with added H (4 in the cell). Getting there from this one may take several hops, which weren't calculated.", "energy_eV": {"r²SCAN+rVV10": 0.33, "RPBE": -0.04, "rev-vdW-DF2": 0.34, "HSE06": 0.08}}}], "from_the_starting_surface": [{"leaves_as": "SiH(g)", "its_unpaired_electrons_in_r²SCAN+rVV10": 1, "energy_eV": {"r²SCAN+rVV10": 6.97, "RPBE": 5.94, "rev-vdW-DF2": 6.39, "HSE06": 6.96}, "methods_on_the_sign": "they agree", "bonds_cut": {"Si–Si": 3}, "its_ligands": "It had 1 of its 1 ligand already.", "atoms_tried": 2, "largest_move_of_the_rest_Å": 0.11, "doubts": ["Some of these results are doubtful; see the notes after them."], "notes_on_the_results": {"doubts": ["It has little or no gap in r²SCAN+rVV10, and the mesh was chosen for a slab with one."]}}]}, "the_modified_layer": {"about": "All in r²SCAN+rVV10, as means over each group. For the surface's own atoms, two numbers are the values before and after the modification. Bonds are judged by distance. A back bond joins two of the starting surface's atoms, other than H and terminal groups, and counts as broken once it's 25% longer or another atom has gone into it. ICOHP (more negative for a stronger covalent bond, and not a bond energy) and the bond order ICOBI come from our DFT code's own, still provisional projection, and compare only between bonds of the same elements. Bader's charges are left out where their basins are in doubt. Löwdin's depend on the projection, and show only trends.", "added_atoms": [{"atoms": "6 H, bonded to 1 Si", "height_over_those_Å": 0.53, "Bader_charge_e": -0.67, "Löwdin_charge_e": -0.07, "H–Si": {"length_Å": 1.482, "ICOHP_eV": -6.16, "ICOBI": 0.94}}], "lowest_and_highest_added_atom_over_the_starting_top_Å": [-3.15, 1.42], "mean_distance_to_the_nearest_like_added_atom_Å": {"H": 2.16}, "the_surface's_atoms": [{"atoms": "4 Si, bonded to 1 H of the added atoms", "rise_Å": 0.22, "Bader_charge_e": [0.51, 1.19], "change_of_Löwdin_charge_e": 0.12, "back_bonds_an_atom": {"before": 3.2, "kept": 2.2, "broken": 1.0}, "kept_back_bonds": {"to": "Si", "length_Å": [2.349, 2.338], "ICOHP_eV": [-5.54, -5.6], "ICOBI": [0.933, 0.947]}}, {"atoms": "1 lifted Si, bonded to 2 H of the added atoms", "rise_Å": 3.13, "Bader_charge_e": [-0.01, 2.08], "change_of_Löwdin_charge_e": 0.38, "back_bonds_an_atom": {"before": 4.0, "kept": 0.0, "broken": 4.0, "new": {"Si": 1.0}}}], "broken_back_bonds_in_the_cell": 4}, "levels_eV": {"about": "The edges are the highest filled and lowest empty levels on the mesh, from the vacuum over the top face. The whole slab's are often states of its untreated back. They are a thin slab's, which may be surface states, and aren't the bulk's ionisation energy or electron affinity.", "edges": {"r²SCAN+rVV10": {"before": {"whole_slab": [-4.92, -3.63]}, "after": {"whole_slab": [-5.04, -3.64]}}, "HSE06": {"before": {"whole_slab": [-5.15, -3.44]}, "after": {"whole_slab": [-5.28, -3.46]}}}, "rise_of_the_vacuum_level_over_the_held_atoms'_potential": {"r²SCAN+rVV10": 0.08, "RPBE": 0.08, "rev-vdW-DF2": 0.07, "HSE06": 0.09}}, "other_structures": {"others_that_r²SCAN+rVV10_relaxed_to_within_0.01_to_0.2_eV_a_cell": 1}, "structure": {"about": "Relaxed in r²SCAN+rVV10, in Cartesian Å, and without its 27 deepest atoms.", "cell": [[11.531, 0.0, 0.0], [-5.766, 9.986, 0.0], [0.0, 0.0, 30.0]], "added": ["H 2.01 2.45 13.44", "H 3.20 0.35 13.35", "H 0.00 9.98 11.08", "H -0.96 8.33 11.07", "H 0.94 8.33 11.03", "H 0.00 8.88 8.87"], "others": ["H 0.78 0.37 13.42", "Si 1.98 1.07 12.89", "H 2.76 7.29 12.17", "H -2.79 7.27 12.17", "H 5.76 2.12 12.17", "H 9.60 1.11 12.04", "H 0.00 4.45 12.04", "H 3.82 4.42 12.00", "H 7.72 4.42 12.00", "H 5.77 7.80 12.00", "Si 5.76 1.45 10.83", "Si -2.22 7.60 10.83", "Si 2.21 7.60 10.82", "Si 1.92 1.11 10.55", "Si 9.61 1.11 10.54", "Si 0.00 4.44 10.54", "Si 3.83 4.43 10.50", "Si 7.70 4.43 10.50", "Si 5.77 7.78 10.50", "Si 0.00 2.22 9.78", "Si 5.77 5.55 9.77", "Si 3.84 8.88 9.77", "Si 1.92 5.54 9.77", "Si -1.92 5.55 9.76", "Si 7.69 2.22 9.76", "Si 3.84 2.22 9.76", "Si -3.85 8.89 9.76", "Si 0.00 2.22 7.43", "Si 5.77 5.55 7.42", "Si 3.84 8.87 7.42", "Si 1.92 5.56 7.42", "Si -1.92 5.56 7.42", "Si 7.68 2.21 7.42", "Si 3.85 2.21 7.41", "Si -3.84 8.87 7.41", "Si 0.00 8.88 7.38", "Si 1.92 3.33 6.64", "Si 5.77 9.98 6.64", "Si 9.61 3.33 6.64", "Si 3.85 6.66 6.63", "Si 5.77 3.33 6.63", "Si 7.69 6.66 6.63", "Si 7.69 0.00 6.62", "Si 0.00 6.65 6.62", "Si 3.84 0.00 6.62"]}, "run_times": ["r²SCAN+rVV10 relaxation of the starting surface in our DFT code, with other functionals' single points (72 atoms): 305 s on 16 vCPUs (AMD EPYC).", "r²SCAN+rVV10 relaxations of a gas in our DFT code, with other functionals' single points, 6 runs (1 to 5 atoms): 29 to 682 s each on 8 vCPUs (AMD EPYC).", "relaxations with the treatment undone, on the learned potential PET-MAD-S (1.6): 26 s on 16 vCPUs (AMD EPYC 9755).", "r²SCAN+rVV10 relaxations of the surfaces that products leave behind, in our DFT code, with other functionals' single points, 2 runs (70 to 73 atoms): 1,516 to 3,565 s each on 16 vCPUs (AMD EPYC).", "HSE06 single points in our DFT code, from r²SCAN+rVV10's states, 2 runs (70 to 78 atoms): 48 to 73 s each on one H200.", "a look for atoms to remove, on the learned potential PET-MAD-S (1.6), 2 runs: 21 to 76 s each on 16 vCPUs (AMD EPYC 9755, Intel Xeon).", "basin hopping on the learned potentials PET-MAD-XS and PET-MAD-S (1.6), 3 runs (78 atoms): 1,015 to 1,218 s each on 16 vCPUs (AMD EPYC, Intel Xeon).", "random changes to structures, with no calculation: 4 s on 4 vCPUs (Intel Xeon).", "relaxations with a learned potential, and not DFT, 3 runs (78 atoms): 1 to 9 s each on one shared H100.", "r²SCAN+rVV10 relaxations of a coverage's candidates in our DFT code, with other functionals' single points (78 atoms): 1,553 s on 16 vCPUs (AMD EPYC)."]}